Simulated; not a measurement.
{"material": "amorphous SiO₂ on InAlAs₂", "family": "amorphous insulators on silicon, germanium and other cubic channels", "design": {"channel": "InAlAs2", "host": "Si", "guest": null, "share": 0.1, "nitrogen": 0}, "what": "one periodic stack of amorphous SiO₂ and InAlAs₂(001), with two interfaces", "formula": "Al24In24As40O118Si53", "method": "A stack is periodic, with two abrupt interfaces on InAlAs₂(001), and has no native oxide, interlayer, hydrogen or fixed charge. Both of the channel's faces end in Al and In. The insulator has just enough extra anions to take the electrons of the faces' cut bonds. The channel is an unstrained, ordered cell of eight atoms, and not a random alloy. The insulator was melted and quenched between the faces by the learned potential PET-MAD, with every mass set to 25 u, under restraints that keep the channel whole, its back bonds free of anions, the anions apart and the film unpolarised. Then r²SCAN relaxed it for up to about eight steps at one k-point, with the channel's inner planes held, and lined up the two sides by the potentials at their atoms. The insulator's edges are medians over 6 cells of the glass alone, which PET-MAD quenched and r²SCAN relaxed. They are from PBE0 with 1/ε∞ of exact exchange, in one snapshot of PET-MAD's zero-point and 300 K vibrations. The channel's edges are HSE06's at r²SCAN's lattice, with the valence edge raised as spin–orbit coupling raises r²SCAN's. The code is our DFT code, but for the channel's lattice and spin–orbit shift and the glass's ε∞, which are VASP's.", "check_against_measurements": {"summary": "This method failed its check, against internal photoemission from one group on 12 channels and photoemission from seven groups on silicon. Between channels, a change in the insulator's conduction edge over the channel's valence edge was 0.68 eV off (root mean square), where 0.5 was allowed and predicting no change gives 0.70. A change of insulator was 0.69 eV off for electrons, against 0.64, and 0.87 for holes, against 0.92. Without silica, both were about twice as far off as predicting no change. Against internal photoemission, the conduction edges of insulators other than silica lay 0.5 eV too low on silicon, on average, and 0.5 eV too high on germanium. Barriers for holes were 0.7 eV too high on average, and Al₂O₃'s and HfO₂'s on silicon 0.9 to 2.3 eV too high. Nine of the alloy channels weren't compared, SiGe among them. The channel's gap, which the barrier for electrons subtracts, is unchecked, as are the density, the permittivity and the bonds.", "properties": {}}, "caveats": ["The potential feels no long-range field, and it sets where the ions near the interface end up, and so the interface's dipole. Melting eight pairs again in r²SCAN moved their mean barriers by up to 0.7 eV, and the standard errors leave that out.", "A stack has a gap if r²SCAN gives it over 0.3 eV at its one k-point. The others are averaged in, and the mean is unsound if they are the majority.", "By our own rule, a cell is partly crystallised if its cations' strongest Bragg peak is over half a perfect crystal's. Glassy ones have 0.15 to 0.4 of it, and some lie between.", "The hybrid's gaps of these glasses can miss those of real films by about 2 eV either way. Silica's is 9.9 eV against a measured 8.9 (Afanas'ev and Stesmans, 2000)."], "this_stack": {"electron_barrier_ev": 3.797, "hole_barrier_ev": 4.671, "r2scan_gap_at_one_k_point_ev": 1.435}, "mean_of_all_stacks": {"electron_barrier_ev": 3.453, "hole_barrier_ev": 5.015, "percent_with_a_gap": 90.0}, "partly_crystallised": false, "strongest_bragg_peak_of_the_cations": 0.145, "mean_atom_of_the_channel_faces": {"bonds_to_insulator_anions": 2.125, "bonds_to_insulator_cations": 0.125, "bonds_along_the_face": 0.0, "share_with_under_four_bonds": 0.062}, "largest_force_left_ev_angstrom": 0.042, "quench_ps": 13.8, "structure_from_learned_potential": {"lattice_angstrom": [[11.771, 0.0, 0.0], [0.0, 11.771, 0.0], [0.0, 0.0, 32.904]], "sites_fractional": [["Al", 0.9848, 0.9619, 0.4544], ["In", 0.2646, 0.2641, 0.4288], ["Al", 0.1012, 0.3997, 0.481], ["In", 0.2646, 0.7212, 0.4562], ["Al", 0.5418, 0.0385, 0.4432], ["In", 0.7499, 0.2402, 0.4142], ["Al", 0.5239, 0.4951, 0.4434], ["In", 0.7134, 0.7154, 0.4458], ["As", 0.0999, 0.3864, 0.4032], ["As", 0.3969, 0.1203, 0.3971], ["As", 0.1223, 0.8584, 0.4106], ["As", 0.3966, 0.6247, 0.4034], ["As", 0.6099, 0.3815, 0.3886], ["As", 0.9054, 0.1032, 0.3977], ["As", 0.6151, 0.8791, 0.4031], ["As", 0.8953, 0.6275, 0.4086], ["Al", 0.0034, 0.25, 0.3566], ["In", 0.2419, 0.989, 0.3597], ["Al", 0.9962, 0.7464, 0.361], ["In", 0.2511, 0.5056, 0.3592], ["Al", 0.4976, 0.2479, 0.3521], ["In", 0.7484, 0.9931, 0.3556], ["Al", 0.5006, 0.7545, 0.3578], ["In", 0.7662, 0.5199, 0.3585], ["As", 0.1142, 0.125, 0.313], ["As", 0.3858, 0.375, 0.313], ["As", 0.1142, 0.625, 0.313], ["As", 0.3858, 0.875, 0.313], ["As", 0.6142, 0.125, 0.313], ["As", 0.8858, 0.375, 0.313], ["As", 0.6142, 0.625, 0.313], ["As", 0.8858, 0.875, 0.313], ["Al", 0.0, 0.0, 0.2683], ["In", 0.25, 0.25, 0.2683], ["Al", 0.0, 0.5, 0.2683], ["In", 0.25, 0.75, 0.2683], ["Al", 0.5, 0.0, 0.2683], ["In", 0.75, 0.25, 0.2683], ["Al", 0.5, 0.5, 0.2683], ["In", 0.75, 0.75, 0.2683], ["As", 0.1142, 0.375, 0.2236], ["As", 0.3858, 0.125, 0.2236], ["As", 0.1142, 0.875, 0.2236], ["As", 0.3858, 0.625, 0.2236], ["As", 0.6142, 0.375, 0.2236], ["As", 0.8858, 0.125, 0.2236], ["As", 0.6142, 0.875, 0.2236], ["As", 0.8858, 0.625, 0.2236], ["Al", 0.0, 0.25, 0.1789], ["In", 0.25, 0.0, 0.1789], ["Al", 0.0, 0.75, 0.1789], ["In", 0.25, 0.5, 0.1789], ["Al", 0.5, 0.25, 0.1789], ["In", 0.75, 0.0, 0.1789], ["Al", 0.5, 0.75, 0.1789], ["In", 0.75, 0.5, 0.1789], ["As", 0.1142, 0.125, 0.1341], ["As", 0.3858, 0.375, 0.1341], ["As", 0.1142, 0.625, 0.1341], ["As", 0.3858, 0.875, 0.1341], ["As", 0.6142, 0.125, 0.1341], ["As", 0.8858, 0.375, 0.1341], ["As", 0.6142, 0.625, 0.1341], ["As", 0.8858, 0.875, 0.1341], ["Al", 0.0066, 0.9984, 0.0908], ["In", 0.2516, 0.2517, 0.0854], ["Al", 0.0025, 0.5007, 0.0879], ["In", 0.2505, 0.7506, 0.0896], ["Al", 0.5018, 0.9981, 0.0914], ["In", 0.7556, 0.2458, 0.0895], ["Al", 0.4935, 0.5021, 0.0894], ["In", 0.7581, 0.7439, 0.0908], ["As", 0.0945, 0.3659, 0.0414], ["As", 0.4168, 0.1318, 0.0444], ["As", 0.1436, 0.9017, 0.0469], ["As", 0.3766, 0.6235, 0.0445], ["As", 0.6182, 0.3781, 0.0463], ["As", 0.889, 0.1129, 0.0464], ["As", 0.6145, 0.8675, 0.0507], ["As", 0.9071, 0.6443, 0.0397], ["Al", 0.0118, 0.1997, 0.9926], ["In", 0.268, 0.0425, 0.9956], ["Al", 0.0247, 0.8049, 0.9995], ["In", 0.2441, 0.4828, 0.0029], ["Al", 0.5648, 0.2239, 0.999], ["In", 0.7646, 0.9699, 0.0052], ["Al", 0.5129, 0.7419, 0.0043], ["In", 0.7447, 0.5224, 0.009], ["O", 0.1543, 0.915, 0.8704], ["O", 0.216, 0.8746, 0.6682], ["Si", 0.6721, 0.6887, 0.5319], ["O", 0.1617, 0.5452, 0.9438], ["O", 0.7679, 0.4533, 0.8705], ["O", 0.2523, 0.1015, 0.6681], ["Si", 0.3665, 0.3548, 0.5096], ["O", 0.601, 0.1317, 0.5342], ["Si", 0.4758, 0.0261, 0.6036], ["O", 0.7546, 0.5373, 0.7995], ["O", 0.0473, 0.4778, 0.5258], ["O", 0.5011, 0.1563, 0.6165], ["Si", 0.394, 0.4998, 0.5925], ["O", 0.7365, 0.0046, 0.7736], ["O", 0.5906, 0.036, 0.9136], ["Si", 0.1495, 0.8115, 0.6315], ["Si", 0.9101, 0.7789, 0.5185], ["O", 0.841, 0.6772, 0.8527], ["O", 0.7195, 0.8644, 0.8781], ["O", 0.5177, 0.6675, 0.9109], ["O", 0.8855, 0.3133, 0.6914], ["O", 0.1761, 0.4593, 0.7948], ["Si", 0.8719, 0.6066, 0.8108], ["O", 0.9953, 0.119, 0.8577], ["O", 0.7316, 0.229, 0.898], ["Si", 0.3229, 0.3923, 0.6703], ["Si", 0.6591, 0.845, 0.6109], ["Si", 0.6356, 0.4182, 0.6262], ["Si", 0.8435, 0.8118, 0.8646], ["Si", 0.6806, 0.4636, 0.8322], ["O", 0.0243, 0.0739, 0.4837], ["Si", 0.4707, 0.0991, 0.9207], ["Si", 0.4604, 0.558, 0.7244], ["O", 0.8397, 0.456, 0.5344], ["O", 0.4704, 0.69, 0.7086], ["O", 0.3858, 0.6352, 0.5822], ["O", 0.6496, 0.556, 0.4523], ["Si", 0.2417, 0.4296, 0.8365], ["O", 0.202, 0.1545, 0.8917], ["O", 0.8195, 0.1661, 0.5051], ["Si", 0.9241, 0.4397, 0.7047], ["Si", 0.1138, 0.0557, 0.8738], ["Si", 0.7057, 0.4329, 0.5395], ["O", 0.4393, 0.5489, 0.7726], ["O", 0.9226, 0.9052, 0.7472], ["O", 0.4185, 0.2939, 0.6724], ["Si", 0.9671, 0.8322, 0.786], ["O", 0.9049, 0.1652, 0.6326], ["O", 0.0512, 0.1661, 0.6928], ["O", 0.44, 0.8074, 0.9656], ["O", 0.8995, 0.8712, 0.4825], ["O", 0.816, 0.0183, 0.9242], ["O", 0.8434, 0.0898, 0.7072], ["O", 0.0917, 0.6529, 0.8883], ["O", 0.3733, 0.4268, 0.5509], ["Si", 0.6187, 0.0231, 0.7988], ["O", 0.5797, 0.8927, 0.7166], ["Si", 0.525, 0.2161, 0.6597], ["O", 0.6908, 0.6901, 0.7059], ["Si", 0.435, 0.3586, 0.9417], ["O", 0.6989, 0.1856, 0.9786], ["Si", 0.9386, 0.9494, 0.9294], ["O", 0.1164, 0.7588, 0.9627], ["O", 0.912, 0.8285, 0.5638], ["O", 0.5644, 0.531, 0.8402], ["O", 0.1438, 0.434, 0.8728], ["O", 0.4398, 0.8609, 0.8838], ["O", 0.3058, 0.7574, 0.5157], ["O", 0.9822, 0.5108, 0.6678], ["O", 0.973, 0.5634, 0.5903], ["O", 0.1843, 0.6158, 0.5578], ["Si", 0.4485, 0.5799, 0.8201], ["O", 0.4235, 0.1497, 0.8781], ["O", 0.2369, 0.3364, 0.4908], ["Si", 0.858, 0.0271, 0.7514], ["Si", 0.0441, 0.4228, 0.7891], ["Si", 0.3082, 0.2279, 0.8768], ["Si", 0.5798, 0.7681, 0.6953], ["O", 0.4071, 0.2253, 0.5158], ["O", 0.4344, 0.4132, 0.4728], ["O", 0.0484, 0.0226, 0.9207], ["O", 0.103, 0.8475, 0.7937], ["O", 0.5824, 0.4977, 0.715], ["Si", 0.8114, 0.4794, 0.9148], ["O", 0.0115, 0.4349, 0.742], ["O", 0.5902, 0.6211, 0.9853], ["O", 0.591, 0.9559, 0.5961], ["O", 0.8068, 0.6882, 0.5154], ["O", 0.4524, 0.7147, 0.8244], ["Si", 0.1906, 0.9242, 0.8222], ["O", 0.609, 0.7565, 0.497], ["O", 0.0014, 0.2924, 0.4911], ["O", 0.9675, 0.5091, 0.817], ["O", 0.2346, 0.8075, 0.5923], ["Si", 0.7141, 0.2254, 0.8483], ["O", 0.5149, 0.473, 0.6136], ["Si", 0.4235, 0.7683, 0.9195], ["O", 0.9257, 0.8329, 0.9031], ["O", 0.5273, 0.0674, 0.7656], ["O", 0.3826, 0.3878, 0.9848], ["O", 0.6435, 0.1479, 0.4579], ["O", 0.9416, 0.1066, 0.7776], ["O", 0.2067, 0.3235, 0.6803], ["O", 0.4998, 0.2295, 0.9482], ["Si", 0.2847, 0.7115, 0.561], ["O", 0.9315, 0.9042, 0.9776], ["O", 0.629, 0.305, 0.6544], ["O", 0.8964, 0.7106, 0.6375], ["O", 0.3228, 0.8882, 0.8141], ["O", 0.6697, 0.3336, 0.5067], ["O", 0.6941, 0.3779, 0.5843], ["O", 0.6709, 0.7494, 0.576], ["O", 0.5494, 0.1115, 0.6904], ["O", 0.9484, 0.4929, 0.9154], ["O", 0.5547, 0.9125, 0.8178], ["Si", 0.3069, 0.9769, 0.672], ["Si", 0.9174, 0.1818, 0.6819], ["Si", 0.9588, 0.1849, 0.8173], ["O", 0.12, 0.2085, 0.6179], ["O", 0.3403, 0.3338, 0.9082], ["Si", 0.1088, 0.6034, 0.5181], ["O", 0.1676, 0.5635, 0.476], ["O", 0.5857, 0.7876, 0.6469], ["O", 0.0302, 0.8826, 0.6254], ["O", 0.9138, 0.2196, 0.9543], ["Si", 0.6858, 0.1952, 0.5036], ["O", 0.7779, 0.3856, 0.95], ["O", 0.9251, 0.7, 0.7796], ["Si", 0.9936, 0.2131, 0.5987], ["O", 0.0347, 0.2941, 0.805], ["O", 0.7854, 0.8907, 0.6244], ["O", 0.3788, 0.0364, 0.9471], ["O", 0.536, 0.4514, 0.9311], ["Si", 0.6953, 0.946, 0.9176], ["O", 0.9668, 0.345, 0.5887], ["O", 0.3574, 0.4909, 0.7023], ["O", 0.1137, 0.6798, 0.6416], ["O", 0.3044, 0.4527, 0.6261], ["O", 0.3763, 0.9764, 0.7144], ["O", 0.8348, 0.2371, 0.827], ["O", 0.4083, 0.0379, 0.5611], ["Si", 0.7826, 0.2423, 0.944], ["O", 0.6392, 0.553, 0.5381], ["Si", 0.0781, 0.5199, 0.902], ["O", 0.8123, 0.5075, 0.7194], ["Si", 0.5083, 0.0117, 0.7214], ["Si", 0.1708, 0.6857, 0.9276], ["O", 0.6469, 0.1114, 0.8352], ["O", 0.1467, 0.1585, 0.9877], ["O", 0.341, 0.5229, 0.8436], ["O", 0.6823, 0.8772, 0.9595], ["Si", 0.9508, 0.4555, 0.562], ["O", 0.0275, 0.7095, 0.5106], ["O", 0.7288, 0.5821, 0.9313], ["Si", 0.4662, 0.1032, 0.5238], ["Si", 0.9055, 0.8313, 0.6132], ["Si", 0.96, 0.1723, 0.5085], ["O", 0.9866, 0.1476, 0.5562], ["O", 0.1698, 0.0595, 0.8218], ["Si", 0.1595, 0.2006, 0.6653], ["Si", 0.9934, 0.613, 0.6359], ["O", 0.2897, 0.3005, 0.8355], ["O", 0.2983, 0.7124, 0.9154], ["O", 0.4588, 0.0221, 0.485], ["O", 0.3989, 0.96, 0.6361], ["O", 0.6434, 0.3315, 0.828], ["Si", 0.5885, 0.5791, 0.9374], ["Si", 0.6995, 0.554, 0.6978], ["O", 0.8954, 0.8775, 0.8256], ["O", 0.7075, 0.5153, 0.65], ["Si", 0.4417, 0.8481, 0.8341]]}, "structure_after_r2scan": {"lattice_angstrom": [[11.771, 0.0, 0.0], [0.0, 11.771, 0.0], [0.0, 0.0, 32.904]], "sites_fractional": [["Al", 0.9733, 0.9531, 0.4544], ["In", 0.2771, 0.2742, 0.43], ["Al", 0.0916, 0.3851, 0.4827], ["In", 0.2522, 0.7137, 0.4576], ["Al", 0.5323, 0.0367, 0.4434], ["In", 0.7504, 0.2399, 0.4193], ["Al", 0.5148, 0.4867, 0.4428], ["In", 0.7031, 0.7061, 0.4459], ["As", 0.1011, 0.3795, 0.4046], ["As", 0.3933, 0.1208, 0.3965], ["As", 0.1162, 0.8534, 0.4111], ["As", 0.3915, 0.6246, 0.4047], ["As", 0.6106, 0.3762, 0.3898], ["As", 0.9019, 0.1016, 0.3992], ["As", 0.6112, 0.8765, 0.4043], ["As", 0.888, 0.6236, 0.4096], ["Al", 0.0021, 0.247, 0.3572], ["In", 0.2384, 0.9864, 0.3604], ["Al", 0.991, 0.7422, 0.3615], ["In", 0.2486, 0.5047, 0.3597], ["Al", 0.4973, 0.2461, 0.3519], ["In", 0.7453, 0.9913, 0.3566], ["Al", 0.4989, 0.7536, 0.3582], ["In", 0.7638, 0.5162, 0.3582], ["As", 0.1142, 0.125, 0.313], ["As", 0.3858, 0.375, 0.313], ["As", 0.1142, 0.625, 0.313], ["As", 0.3858, 0.875, 0.313], ["As", 0.6142, 0.125, 0.313], ["As", 0.8858, 0.375, 0.313], ["As", 0.6142, 0.625, 0.313], ["As", 0.8858, 0.875, 0.313], ["Al", 0.0, 0.0, 0.2683], ["In", 0.25, 0.25, 0.2683], ["Al", 0.0, 0.5, 0.2683], ["In", 0.25, 0.75, 0.2683], ["Al", 0.5, 0.0, 0.2683], ["In", 0.75, 0.25, 0.2683], ["Al", 0.5, 0.5, 0.2683], ["In", 0.75, 0.75, 0.2683], ["As", 0.1142, 0.375, 0.2236], ["As", 0.3858, 0.125, 0.2236], ["As", 0.1142, 0.875, 0.2236], ["As", 0.3858, 0.625, 0.2236], ["As", 0.6142, 0.375, 0.2236], ["As", 0.8858, 0.125, 0.2236], ["As", 0.6142, 0.875, 0.2236], ["As", 0.8858, 0.625, 0.2236], ["Al", 0.0, 0.25, 0.1789], ["In", 0.25, 0.0, 0.1789], ["Al", 0.0, 0.75, 0.1789], ["In", 0.25, 0.5, 0.1789], ["Al", 0.5, 0.25, 0.1789], ["In", 0.75, 0.0, 0.1789], ["Al", 0.5, 0.75, 0.1789], ["In", 0.75, 0.5, 0.1789], ["As", 0.1142, 0.125, 0.1341], ["As", 0.3858, 0.375, 0.1341], ["As", 0.1142, 0.625, 0.1341], ["As", 0.3858, 0.875, 0.1341], ["As", 0.6142, 0.125, 0.1341], ["As", 0.8858, 0.375, 0.1341], ["As", 0.6142, 0.625, 0.1341], ["As", 0.8858, 0.875, 0.1341], ["Al", 0.0031, 0.0007, 0.0903], ["In", 0.248, 0.2538, 0.0859], ["Al", 0.9997, 0.5023, 0.088], ["In", 0.2464, 0.7542, 0.0903], ["Al", 0.4982, 0.0012, 0.0914], ["In", 0.7525, 0.2488, 0.0894], ["Al", 0.4916, 0.5025, 0.0893], ["In", 0.7539, 0.7481, 0.0907], ["As", 0.0863, 0.3626, 0.0418], ["As", 0.4095, 0.1332, 0.0443], ["As", 0.1374, 0.901, 0.046], ["As", 0.3688, 0.6226, 0.0455], ["As", 0.6136, 0.3778, 0.045], ["As", 0.882, 0.1133, 0.046], ["As", 0.6055, 0.8676, 0.0507], ["As", 0.9026, 0.6466, 0.0398], ["Al", 0.0026, 0.1975, 0.9919], ["In", 0.2582, 0.0413, 0.9957], ["Al", 0.0142, 0.8037, 0.9997], ["In", 0.2351, 0.482, 0.0046], ["Al", 0.5568, 0.2227, 0.9986], ["In", 0.7521, 0.9737, 0.005], ["Al", 0.4993, 0.7437, 0.005], ["In", 0.7364, 0.5294, 0.0098], ["O", 0.1396, 0.9121, 0.8706], ["O", 0.1942, 0.8711, 0.67], ["Si", 0.6552, 0.6844, 0.5318], ["O", 0.1447, 0.541, 0.9447], ["O", 0.7433, 0.4542, 0.8722], ["O", 0.2297, 0.0986, 0.6714], ["Si", 0.3571, 0.3502, 0.5105], ["O", 0.591, 0.1202, 0.5358], ["Si", 0.454, 0.0238, 0.6047], ["O", 0.7348, 0.5354, 0.801], ["O", 0.0353, 0.4661, 0.5266], ["O", 0.4772, 0.1549, 0.6173], ["Si", 0.3794, 0.4967, 0.5929], ["O", 0.7186, 0.9947, 0.7745], ["O", 0.5782, 0.034, 0.9128], ["Si", 0.1281, 0.8061, 0.6333], ["Si", 0.8963, 0.7697, 0.5179], ["O", 0.826, 0.6725, 0.8543], ["O", 0.7059, 0.8613, 0.8783], ["O", 0.5079, 0.668, 0.9117], ["O", 0.8609, 0.3097, 0.6935], ["O", 0.1557, 0.4555, 0.7956], ["Si", 0.854, 0.6009, 0.8124], ["O", 0.9812, 0.1184, 0.859], ["O", 0.72, 0.2225, 0.8974], ["Si", 0.3039, 0.3896, 0.6701], ["Si", 0.6403, 0.8422, 0.6109], ["Si", 0.6195, 0.4154, 0.6276], ["Si", 0.8294, 0.8074, 0.8656], ["Si", 0.6599, 0.46, 0.8329], ["O", 0.0082, 0.0577, 0.4875], ["Si", 0.46, 0.0996, 0.9205], ["Si", 0.4369, 0.5586, 0.7243], ["O", 0.8254, 0.4515, 0.5339], ["O", 0.4501, 0.6901, 0.7085], ["O", 0.3677, 0.6327, 0.5851], ["O", 0.6386, 0.5467, 0.4557], ["Si", 0.2221, 0.4267, 0.8372], ["O", 0.1903, 0.1504, 0.8916], ["O", 0.8076, 0.1611, 0.5077], ["Si", 0.9003, 0.4364, 0.7062], ["Si", 0.0997, 0.053, 0.8742], ["Si", 0.6915, 0.4295, 0.5407], ["O", 0.4094, 0.5504, 0.7721], ["O", 0.9046, 0.8966, 0.7477], ["O", 0.3999, 0.2923, 0.6741], ["Si", 0.951, 0.8252, 0.7867], ["O", 0.885, 0.1598, 0.6351], ["O", 0.0302, 0.1678, 0.6958], ["O", 0.4236, 0.8061, 0.9662], ["O", 0.8872, 0.8575, 0.4805], ["O", 0.8038, 0.0153, 0.924], ["O", 0.8246, 0.0854, 0.7096], ["O", 0.0776, 0.6479, 0.8887], ["O", 0.3678, 0.4314, 0.5493], ["Si", 0.6015, 0.0178, 0.7993], ["O", 0.561, 0.8909, 0.7165], ["Si", 0.5048, 0.2139, 0.6605], ["O", 0.6708, 0.6876, 0.7081], ["Si", 0.4227, 0.3573, 0.9423], ["O", 0.6886, 0.1765, 0.978], ["Si", 0.926, 0.9461, 0.93], ["O", 0.1046, 0.7572, 0.9624], ["O", 0.8994, 0.8252, 0.5626], ["O", 0.5405, 0.5231, 0.8383], ["O", 0.1255, 0.4281, 0.8738], ["O", 0.42, 0.8576, 0.8844], ["O", 0.287, 0.7513, 0.5179], ["O", 0.9555, 0.5072, 0.6689], ["O", 0.9598, 0.552, 0.591], ["O", 0.1679, 0.6072, 0.5596], ["Si", 0.4255, 0.5772, 0.8197], ["O", 0.4117, 0.15, 0.8779], ["O", 0.2271, 0.3273, 0.4944], ["Si", 0.8404, 0.0186, 0.7529], ["Si", 0.0246, 0.4172, 0.7896], ["Si", 0.2952, 0.2265, 0.8773], ["Si", 0.5615, 0.7659, 0.6957], ["O", 0.4044, 0.2246, 0.5188], ["O", 0.4169, 0.4008, 0.4695], ["O", 0.0358, 0.0192, 0.9211], ["O", 0.0868, 0.8422, 0.794], ["O", 0.5595, 0.497, 0.7171], ["Si", 0.7946, 0.4735, 0.9159], ["O", 0.9907, 0.4325, 0.7427], ["O", 0.5762, 0.6222, 0.9866], ["O", 0.5703, 0.9544, 0.5991], ["O", 0.7907, 0.6818, 0.5169], ["O", 0.4351, 0.7112, 0.8253], ["Si", 0.1734, 0.9204, 0.8223], ["O", 0.5939, 0.7497, 0.496], ["O", 0.9932, 0.2779, 0.4935], ["O", 0.9464, 0.4998, 0.8183], ["O", 0.2127, 0.8008, 0.5942], ["Si", 0.6998, 0.2207, 0.8481], ["O", 0.4989, 0.4694, 0.6147], ["Si", 0.409, 0.7646, 0.9203], ["O", 0.912, 0.8292, 0.904], ["O", 0.5104, 0.0636, 0.7662], ["O", 0.371, 0.3852, 0.9855], ["O", 0.6347, 0.1443, 0.4595], ["O", 0.9248, 0.0946, 0.7799], ["O", 0.1877, 0.3226, 0.6814], ["O", 0.4907, 0.2298, 0.9478], ["Si", 0.2654, 0.7059, 0.5631], ["O", 0.9201, 0.9031, 0.9782], ["O", 0.6103, 0.3009, 0.655], ["O", 0.8743, 0.7034, 0.6346], ["O", 0.3057, 0.8852, 0.8142], ["O", 0.6539, 0.3265, 0.5097], ["O", 0.6832, 0.3785, 0.5864], ["O", 0.6488, 0.7494, 0.5752], ["O", 0.5287, 0.1089, 0.6909], ["O", 0.9316, 0.488, 0.9153], ["O", 0.5365, 0.9084, 0.8186], ["Si", 0.2848, 0.974, 0.6736], ["Si", 0.8966, 0.1789, 0.6842], ["Si", 0.9433, 0.1792, 0.8177], ["O", 0.0991, 0.2054, 0.6207], ["O", 0.3271, 0.3315, 0.9091], ["Si", 0.0959, 0.5926, 0.5191], ["O", 0.1594, 0.5548, 0.4778], ["O", 0.571, 0.7818, 0.6474], ["O", 0.0094, 0.8771, 0.6265], ["O", 0.9033, 0.2139, 0.9537], ["Si", 0.6739, 0.1884, 0.5058], ["O", 0.7637, 0.3767, 0.9496], ["O", 0.9097, 0.6925, 0.7811], ["Si", 0.9737, 0.2048, 0.6008], ["O", 0.0188, 0.2869, 0.8037], ["O", 0.7679, 0.8872, 0.6228], ["O", 0.3696, 0.0376, 0.9474], ["O", 0.5215, 0.4524, 0.9318], ["Si", 0.6823, 0.9438, 0.9177], ["O", 0.9436, 0.3342, 0.5882], ["O", 0.3366, 0.4929, 0.7004], ["O", 0.0908, 0.6749, 0.6439], ["O", 0.2878, 0.4425, 0.6245], ["O", 0.3571, 0.9725, 0.7155], ["O", 0.8198, 0.234, 0.8264], ["O", 0.3923, 0.0331, 0.5611], ["Si", 0.7719, 0.2351, 0.9434], ["O", 0.6238, 0.5489, 0.5397], ["Si", 0.0619, 0.5155, 0.9031], ["O", 0.7892, 0.5031, 0.7221], ["Si", 0.4889, 0.009, 0.722], ["Si", 0.1572, 0.6803, 0.9281], ["O", 0.6325, 0.107, 0.8349], ["O", 0.1388, 0.1594, 0.987], ["O", 0.3188, 0.5225, 0.8441], ["O", 0.6694, 0.8769, 0.9598], ["Si", 0.9357, 0.4462, 0.562], ["O", 0.0113, 0.6958, 0.5111], ["O", 0.7168, 0.5772, 0.9348], ["Si", 0.4556, 0.0979, 0.5247], ["Si", 0.887, 0.826, 0.6117], ["Si", 0.9482, 0.1594, 0.5113], ["O", 0.9717, 0.1342, 0.5593], ["O", 0.1515, 0.0554, 0.8216], ["Si", 0.1388, 0.1991, 0.668], ["Si", 0.972, 0.6067, 0.6362], ["O", 0.2742, 0.2991, 0.8361], ["O", 0.2862, 0.7026, 0.9164], ["O", 0.4466, 0.0215, 0.4848], ["O", 0.3739, 0.9595, 0.6367], ["O", 0.628, 0.3267, 0.8285], ["Si", 0.5753, 0.5789, 0.9393], ["Si", 0.6776, 0.5514, 0.7002], ["O", 0.8812, 0.8718, 0.8263], ["O", 0.6879, 0.5127, 0.6525], ["Si", 0.4233, 0.8445, 0.8349]]}, "definitions": "The barrier for holes is the channel's valence edge less the insulator's, and that for electrons is the insulator's conduction edge less the channel's. By our own rule, the glass's valence edge passes over one filled level for every 20 anions, which in oxides usually puts it 0.2 to 0.7 eV under the highest, and with nitrogen can put it further. Its conduction edge passes over up to as many empty levels that are spread over fewer than ten atoms.", "run_times": ["r²SCAN and HSE06 on the channel's crystal in our DFT code (8 atoms): 322 s on 16 vCPUs (Intel Xeon).", "melt, quench and vibrations of the glass with PET-MAD, 6 runs (117 atoms): 2,438 to 2,602 s each on 4 vCPUs (AMD EPYC).", "r²SCAN relaxation of the glass in our DFT code, 6 runs (117 atoms): 114 to 294 s each on 16 vCPUs (AMD EPYC, Intel Xeon).", "levels of the glass in our DFT code, once with HSE06 and twice with dielectric-dependent PBE0, 6 runs (117 atoms): 205 to 374 s each on 16 vCPUs (AMD EPYC, Intel Xeon).", "melt and quench of the insulator on the channel with PET-MAD, 10 runs (259 atoms): 1,025 to 1,640 s each on 16 vCPUs (AMD EPYC).", "r²SCAN relaxation of the stack in our DFT code, 10 runs (259 atoms): 220 to 380 s each on 16 vCPUs (AMD EPYC, Intel Xeon)."]}